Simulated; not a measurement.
{"formula": "Y2O3", "space_group": "C2/m", "property": "point defect", "of": {"defect": "interstitial Y"}, "method": {"name": "r²SCAN supercell at one k-point, searched from several starting structures in PBEsol, relaxed in VASP, given its energies by single points in our DFT code, corrected for its size, and set against HSE06's band edges", "program": "VASP 6.6.1 for the supercells' structures, with our DFT code for their energies, our DFT code for the band edges and the permittivity, and pydefect 0.10.1 for the correction", "known_error": "This sort of defect wasn't checked systematically, but donors' levels deeper than 0.1 eV were 0.4 eV from measured ones on average, and anion vacancies' 0.6 eV; formation energies were 0.5 eV off for Schottky and Frenkel pairs, nearly all in halides, and a like calculation of neutral oxygen vacancies was 0.8 eV off. All those tests but the oxygen vacancies' had VASP's energies for the supercells, and not our DFT code's. The cells weren't relaxed again in our DFT code, which would usually change the energies only slightly. A capture's relaxation and emission peak are more sensitive to that."}, "notes": ["Charges from +3 to −1 were calculated, in a supercell of 75 atoms whose images lie 10.2 Å apart. There, at one mean-value k-point, away from Γ, VASP relaxed 18 defect structures with PBEsol, and then, with r²SCAN, the best at each charge that the defect held. A relaxation stops, often at its first step in the second functional, once it is predicted to gain under 4 meV more in the first or 8 meV in the second, and that gain is counted. One that runs out of steps may have up to 50 meV left. The size correction (after Kumagai and Oba) uses a static permittivity of 17 to 26 by axis.", "The remaining notes are on the crystal's structure and ground state.", "A real form can lie above another if it is made at high pressure or temperature. DFT can also misrank two forms, as r²SCAN puts rutile above anatase, and hcp Co above bcc.", "The gap in r²SCAN is typically 20 to 30% too narrow, by our tests."], "caution": "Some of these results are doubtful; see the notes after them.", "values": {"host_band_gap_eV": 5.61, "stable_charges": null, "transition_levels": [{"charges": "+3/+2", "above_valence_band_eV": 4.51, "below_conduction_band_eV": 1.09}, {"charges": "+2/+1", "above_valence_band_eV": 4.88, "below_conduction_band_eV": 0.73}, {"charges": "+1/0", "above_valence_band_eV": null, "below_conduction_band_eV": null}], "formation_energy_with_fermi_level_at_valence_band_top_eV": {"+3": -8.96, "+2": -4.45, "+1": 0.43, "0": null}, "formation_energy_with_fermi_level_in_mid_gap_eV": -0.55, "growth_for_these_energies": {"favours_the_defect": "most", "chemical_potentials_from_elements_at_0_K_eV": {"Y": 0.0}, "in_equilibrium_with": ["elemental Y"]}, "opposite_growth": {"chemical_potentials_from_elements_at_0_K_eV": {"Y": -7.94}, "in_equilibrium_with": ["O₂ gas at 1000 K and 1 bar"], "adds_to_formation_energy_eV": 7.94}, "unpaired_electrons": {"+3": 0, "+2": 1, "+1": 2}, "capture_of_a_carrier": {"charge_before": 2, "captures": "hole", "zero_phonon_line_eV": 4.52, "relaxation_energy_eV": 0.71, "mean_phonon_energy_meV": 64, "huang_rhys_factor": 11.1, "classical_barrier_to_nonradiative_capture_eV": 5.1, "emission_peak_if_radiative_eV": 3.81, "emission_width_at_300_K_eV": 0.55}}, "structure": {"cell": {"a": 13.947, "b": 3.489, "c": 8.613, "beta": 100.2}, "sites": [["Y", "4i", 0.1353, 0, 0.4875], ["Y", "4i", 0.1906, 0, 0.137], ["Y", "4i", 0.4671, 0, 0.1866], ["O", "2a", 0, 0, 0], ["O", "4i", 0.0291, 0, 0.6569], ["O", "4i", 0.2934, 0, 0.3767], ["O", "4i", 0.3254, 0, 0.0302], ["O", "4i", 0.3724, 0, 0.7177]], "relaxed_in": "r²SCAN", "starting_structure": "a calculated one from the Materials Project"}, "ground_state": {"method": "r²SCAN", "program": "our DFT code", "energy_above_hull_meV_per_atom": 34, "magnetic_order": "none"}, "notes_on_the_results": {"notes": ["Aligned by the mean electrostatic potential, HSE06's valence-band top lies 0.74 eV below r²SCAN's, and its conduction-band bottom 0.27 eV above r²SCAN's, whose gap is 4.59 eV with the supercell's settings. Unless it is said below, a deep level stays put while those edges move, so its depth changes by that edge's shift.", "The formation energies and levels are from single points in our DFT code with r²SCAN, at the same k-point, on the structures that VASP relaxed: the perfect cell's and the defect's at charges of +3, +2, +1, 0 and −1. The elements' energies are our DFT code's too, as the chemical potentials are. The structures, the spins, the orbitals that decide which states count and the relaxation that follows a capture are VASP's. So are r²SCAN's own gap and band edges above, and the energy by which the perfect crystal traps a carrier, which therefore compares only roughly with the energies here.", "The level (+1/0) isn't given: a further electron may well be held like the one before it, but this method can't show how deeply. Whatever that state's energy, the charges +1 and −1 cross 5.42 eV above the valence-band top and 0.19 eV below the conduction-band bottom, so the donor level is at least that deep.", "At a charge of +3, it has 7 O at 2.21 to 2.43 Å. At a charge of +2, with one unpaired electron and 80% of the atoms' spin on three Y, it has 7 O at 2.26 to 2.44 Å and 1 Y at 2.75 Å. At a charge of +1, with two unpaired electrons and 39% of the atoms' spin on one Y, it has 7 O at 2.32 to 2.55 Å and 2 Y at 2.78 Å. At a charge of −1, it has 6 O at 2.10 to 2.51 Å, and one Y atom has moved 1.1 Å away from it.", "At a charge of +2 the defect can capture a hole from the valence-band top, which frees 4.52 eV. The atoms then move, by 1.5 amu^½ Å in mass-weighted distance, and give 0.71 eV to phonons, so the emission peaks at 3.81 eV. Of that relaxation, 0.36 eV is the correction for the cell's size, mostly for the ions' polarisation beyond it. The motion and its forces are only those within the cell. By the forces that set off that motion, the phonons' mean energy is 64 meV, and so the Huang–Rhys factor is 11. That makes the band 0.50 eV wide at half its height in the cold, and 0.55 eV at 300 K. The two states' parabolas cross 5.1 eV up, which is the classical barrier to capture without light. Any error in HSE06's gap passes into these energies. Stiff modes rule the phonons' mean energy, so the Huang–Rhys factor is a lower bound. The hole is taken from its band's edge, though by this method it first traps itself in this crystal, by 0.52 eV, which would lower the zero-phonon line by as much. In our tests in GaN, this method's emission peaks were 0.15 to 0.9 eV too low.", "These further numbers aren't settled. By r²SCAN's own states, at +3, +2, +1, 0 and −1, (+1/0) lies 0.12 eV inside the conduction band.", "Whether a charge more negative than 0 is stable isn't known, since that turns on an energy that this method can't give.", "These numbers aren't settled, and are only for information. The charges that came out stable are +3, +2, +1 and −1. With the Fermi level at the valence-band top, the formation energy came out at 6.00 eV or less at a charge of 0 and 11.26 eV at −1. A bound isn't a run's energy, but that of the next charge with a weakly bound carrier added. Counted from the valence-band top, the runs put the level (+1/−1) at 5.42 eV.", "O₂ is taken as no richer than at 1000 K and 1 bar, and all else is at 0 K. With the Fermi level less than 2.99 eV above the valence-band top its energy is below zero, so it would form until it had pushed the Fermi level back.", "Each charge's spin was chosen in PBEsol, at a k-point that splits degenerate levels, so a higher one may be the true one. Only its likeliest places were calculated, so a lower one may have been missed. Only the nearest neighbours are listed, so longer bonds may be left out. Where Y has a partly filled d shell, its levels are less sure, since r²SCAN misplaces such a shell. HSE06 often makes so wide a gap too narrow, by a few tenths of an eV or, in the widest, by over 2 eV, so levels may lie further from one edge or both than is given, and one just inside the true gap may be missed. The edges' error also passes into the formation energies of charged states, and of those with a shallow or localised carrier.", "The remaining notes are on the crystal's structure and ground state.", "The crystal lies 34 meV per atom above another structure of this formula, a measured one (COD 1513300) in space group Ia-3."]}, "run_times": {"this_property": ["Our DFT code, r²SCAN single point, 7 runs: from 8 s (15 atoms, 60 k-points) to 51 s (76 atoms, 1 k-point, spin-polarised) on 4 vCPUs, summing to 3.3 min.", "Our DFT code, HSE06 single point with band energies (15 atoms, 36 k-points, bands at 3 k-points): 51 s on 16 vCPUs (AMD EPYC).", "Our DFT code, r²SCAN single point with band energies (15 atoms, 108 k-points, bands at 4 k-points): 9 s on 4 vCPUs (AMD EPYC).", "Our DFT code, r²SCAN DFPT Γ-point phonons, permittivity and Born charges with their ground state (15 atoms, 60 k-points, further k-points of its own for the field's response): 31 s on 16 vCPUs (Intel Xeon).", "pydefect, finite-size charge corrections, 21 runs: 2 to 3 s each on 4 vCPUs, summing to 46 s.", "Its runs, timed or not, include those on the perfect crystal, and any on an element, but not those behind its hull of competing phases."]}}